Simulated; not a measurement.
{"formula": "PbPuBr6", "space_group": "C2/m", "property": "magnetic ground state among collinear orders", "method": {"name": "r²SCAN+rVV10", "program": "dft", "known_error": "On compounds of Ce, Yb and the actinides in our tests, it told rightly whether a magnet has a net moment or is an antiferromagnet in 29 of 41, and gave moments to 30 of 43 that have no magnetic order."}, "notes": ["The moments are spins alone, and a site's is that within a sphere whose radius is about 0.4 of its atom's shortest bond.", "A label such as Br1 counts that element's sites, in the structure's order.", "The values with spin–orbit coupling rest on a further run, with no atom moved and the spins started along c. All the others leave it out. A small change in an actinide's spin doesn't show that the coupling matters little.", "A partly filled 5f shell has several states in r²SCAN, and a calculation can end in one that is up to 0.1 eV per atom above the lowest, with another gap and another ranking of the magnetic orders.", "The moments on plutonium are the spins alone, without the orbital moment, which opposes the spin and is usually as large or larger. The real moments on plutonium, and their order, may be quite different, or they may vanish. With five 5f electrons plutonium's real moment is about 1 μB at most, and with six it is zero, so a larger spin here doesn't mean a larger real moment.", "r²SCAN puts the filled 5f levels of plutonium too high and the empty ones too low, so the real gap may be much wider than r²SCAN's, as it was by 1.5 to 2 eV in our tests of three dioxides."], "caution": "Some of these results are doubtful; see the notes after them.", "values": {"magnetic_order": "ferromagnetic", "kind_of_order_is_decided_in_this_method": false, "net_moment_μB_per_formula_unit": 4.0, "magnetisation_T": 0.16, "site_moments_μB": {"Pu": 4.02, "Br1": -0.04, "Br2": -0.04}, "with_spin_orbit": {"sizes_of_spin_moments_μB": {"Pu": 3.82}, "net_spin_moment_μB_per_formula_unit": 3.86}, "without_it_on_the_same_k_points": {"sizes_of_spin_moments_μB": {"Pu": 4.02}, "net_spin_moment_μB_per_formula_unit": 4.0}}, "structure": {"cell": {"a": 7.166, "b": 11.463, "c": 7.162, "beta": 106.1}, "sites": [["Pb", "2a", 0, 0, 0], ["Pu", "2d", 0, 0.5, 0.5], ["Br", "4i", 0.2391, 0, 0.7167], ["Br", "8j", 0.2157, 0.3329, 0.7464]], "relaxed_in": "r²SCAN+rVV10", "starting_structure": "a calculated one from the Alexandria database"}, "ground_state": {"method": "r²SCAN+rVV10", "program": "dft", "energy_above_hull_meV_per_atom": 33}, "notes_on_the_results": {"notes": ["By their coarse meshes of k-points, the list's energies can be several meV off.", "The magnetic order is undecided, since the lowest states are too close to rank with confidence. One of them has opposed spins and no net moment, and the values are for another.", "This is the lowest state found from 11 collinear starts. The list's distances and energies, per Pu, are from rougher runs with fewer k-points, on the structure relaxed from parallel spins. With the full k-points, and relaxed only where that promised a gain, the best other state (spins opposed in all of the pairs at 6.76 Å and none at 7.16 Å) lies 0.7 meV per Pu higher. The list leaves out further states, from +37 up."]}}